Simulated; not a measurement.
{"material": "amorphous Zr₄₀Bi₃₄Te₂₆ oxide", "nominal_atomic_percent": {"Bi": 12.01, "O": 64.66, "Te": 9.19, "Zr": 14.13}, "how_its_cells_were_made": "The learned potential PET-MAD-S 1.6 cooled 6 melts of about 100 atoms (starting temperature 4000 to 4300 K) at 88 to 94 K/ps, with its pressure corrected to DFT's, to 45% of their starting temperature, and then to 300 K in a few ps. VASP, in r²SCAN+rVV10 without spin, then relaxed each glass's atoms and volume at 0 K. Springs kept the hot anions from pairing. So fast a quench leaves more disorder than a real glass has, and the composition may really crystallise or unmix.", "cell": "Number 1 of 6. One cell's values scatter about the glass's.", "atoms_in_the_cell": {"Bi": 12, "O": 64, "Te": 9, "Zr": 14}, "structure": {"method": "A learned potential's quench, last relaxed in r²SCAN+rVV10 by our DFT code.", "cubic_cell_side_angstrom": 11.474, "positions_angstrom": {"Bi": [[4.31, 6.62, 2.16], [4.5, 10.33, 3.0], [8.01, 7.18, 8.04], [5.61, 9.82, 6.87], [2.34, 3.91, 5.15], [1.78, 9.65, 7.78], [3.58, 2.53, 1.59], [0.28, 2.94, 0.63], [7.69, 7.14, 4.37], [9.65, 10.02, 5.49], [10.49, 6.38, 10.45], [10.84, 6.35, 5.88]], "O": [[2.27, 3.5, 0.0], [1.61, 2.4, 2.3], [6.03, 0.91, 2.86], [4.45, 9.72, 11.24], [10.09, 0.12, 7.16], [0.64, 8.77, 6.09], [10.2, 3.66, 2.56], [7.83, 2.72, 4.12], [0.75, 2.41, 9.42], [6.01, 7.78, 1.68], [0.34, 5.77, 3.86], [8.69, 0.03, 4.0], [8.97, 7.74, 6.11], [1.9, 3.92, 7.61], [2.02, 7.95, 8.89], [8.98, 5.21, 7.69], [10.26, 4.18, 10.09], [0.69, 9.96, 2.66], [4.37, 4.38, 5.96], [3.21, 8.85, 6.33], [7.13, 2.28, 8.88], [4.38, 6.67, 7.83], [4.27, 2.16, 8.39], [4.0, 7.66, 4.17], [9.09, 5.45, 4.72], [8.42, 8.99, 11.18], [6.32, 7.58, 5.99], [8.48, 1.3, 1.43], [8.17, 9.82, 8.47], [11.09, 0.89, 2.45], [5.63, 5.32, 0.15], [2.66, 10.29, 4.25], [1.63, 1.76, 5.03], [8.29, 5.86, 10.45], [6.33, 3.69, 2.11], [9.82, 8.6, 3.53], [3.78, 10.68, 8.42], [7.69, 1.89, 6.45], [0.15, 11.28, 5.08], [3.66, 7.04, 11.16], [3.37, 4.94, 9.48], [0.33, 5.79, 8.63], [9.49, 2.74, 7.95], [6.0, 0.36, 7.76], [2.41, 6.27, 6.04], [5.39, 10.73, 4.95], [7.67, 3.39, 11.3], [7.62, 10.74, 6.24], [6.66, 10.71, 0.91], [6.32, 4.69, 8.73], [5.41, 2.1, 5.38], [8.78, 0.23, 10.0], [3.08, 8.47, 1.81], [10.2, 2.1, 5.14], [6.07, 7.8, 9.88], [5.82, 5.79, 4.03], [6.9, 4.3, 6.05], [9.83, 7.88, 8.98], [10.99, 4.21, 6.25], [11.09, 7.84, 1.15], [3.87, 3.68, 3.44], [3.22, 1.18, 10.45], [0.31, 5.09, 1.09], [3.23, 0.44, 2.35]], "Te": [[2.1, 8.5, 4.73], [0.02, 1.28, 6.25], [7.28, 4.85, 0.91], [10.51, 9.41, 1.96], [2.87, 8.7, 11.4], [9.45, 9.88, 9.87], [10.57, 5.54, 2.48], [4.71, 0.51, 9.42], [6.69, 1.1, 1.07]], "Zr": [[5.13, 6.01, 9.68], [6.93, 0.72, 4.88], [4.6, 6.46, 5.81], [5.92, 2.9, 7.26], [8.19, 0.61, 8.04], [5.88, 3.73, 4.19], [11.27, 3.81, 8.3], [1.36, 0.44, 3.33], [6.39, 8.85, 0.05], [8.27, 3.95, 9.36], [8.87, 3.65, 5.98], [2.63, 2.98, 9.52], [9.47, 1.75, 3.14], [2.33, 6.04, 8.08]]}}, "density": {"method": "The volume that VASP's r²SCAN+rVV10 gave after the learned potential's quench.", "known_error": "It was 4% from the measured density (root mean square) in 45 oxide glasses and dense films.", "g_per_cm3": 6.55}, "thermal_conductivity": {"method": "Calculated by the harmonic theory of Allen and Feldman, in r²SCAN+rVV10 without spin, by our plane-wave PAW DFT code. That relaxed the cell's atoms again at its volume, to 0.003 eV/Å, and found its force constants by perturbation theory, at 500 eV and Γ. They were interpolated to 4×4×4 wavevectors, with the long-ranged forces of the Born charges. A mode's diffusivity sums its couplings to the others by the heat flux, and we gave that sum's delta function a Gaussian's standard deviation of 1 meV, which is four spacings of the lower half of the modes. The modes have Bose–Einstein statistics, and the structure is frozen at every temperature. Anharmonicity, the long free paths of sound waves, any electrons' heat and a film's interfaces are left out.", "known_error": "It usually reads low, and it failed its check on films. For about 55 bulk oxide glasses at room temperature, it gave a median 0.8 of the measured value, and 0.65 to 1.1 for eight in ten. About a quarter of those were measured as diffusivities, which we multiplied by our own heat capacities. For 19 oxide and nitride films the median was 0.8 too, but that range was 0.5 to 1.6, and it predicted the changes between one laboratory's films no better than assuming none. In–Zn and In–Ga–Zn oxides read 0.45 to 0.75, and no oxide of Hf or Zr could be checked. Other temperatures are nearly unchecked, and the cold values can be much lower still, as Si₃N₄'s was at 100 K.", "at_300_k_w_per_m_k": 0.582, "along_x_y_and_z_at_300_k_w_per_m_k": [0.566, 0.628, 0.553], "by_temperature_w_per_m_k": {"100 K": 0.295, "150 K": 0.404, "200 K": 0.485, "250 K": 0.542, "300 K": 0.582, "400 K": 0.631, "500 K": 0.658, "600 K": 0.674}}, "dielectric_response": {"method": "Perturbation theory in r²SCAN+rVV10 by our DFT code, on a shifted 2×2×2 mesh, with the ions' part from the harmonic modes at Γ. One soft mode can dominate that part in a cell.", "known_error": "These weren't themselves checked against measurements. In 356 oxide cells both constants were a median 2% above those of a method in VASP, whose static constant erred by about 25% against measured oxides. That one was 1.6 to 1.8 times too high for five of nine films with much La or Zr, and only 0.4 to 0.6 of the four highest measured constants, those of Nb₂O₅, SrTa₂O₆, LaLuO₃ and a bismuth borate.", "electronic_dielectric_constant": 4.73, "static_dielectric_constant": 32.2, "mean_born_charges_e": {"Bi": 4.17, "O": -2.43, "Te": 3.85, "Zr": 5.07}}, "run_times": ["r²SCAN+rVV10 relaxation, perturbation theory with a field and Allen–Feldman sums in our DFT code (99 atoms): 743 s on 16 vCPUs (AMD EPYC)."]}